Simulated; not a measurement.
{"formula": "CaZrP2", "space_group": "R-3m", "property": "relaxed structure and formation energy", "method": {"name": "r²SCAN", "program": "dft", "known_error": "On compounds other than oxides and halides in our tests, it missed measured formation enthalpies by 0.06 eV per atom and volumes by 1.6% on average. Its competing phases and elements may have used any of our builds. Put on one zero, their energies agreed within 0.13 meV per atom in nine of ten, but about one magnetic run in fifty ended in another state."}, "notes": ["A learned potential took the relaxation's first steps, and DFT finished it. No distortion of lower symmetry was looked for, except any that an order of spins or orbitals brings, so the crystal may be unstable against one.", "The hull is built from a list of measured and predicted phases of these elements, in the same method. Most of those were relaxed by a learned potential and then loosely by DFT, which in a few left the potential's cell as it was.", "In our tests the cohesive energies of 22 transition metals missed by 0.4 eV per atom on average, and a compound carries its elements' errors in proportion.", "The states at the Fermi level are averaged over about 0.1 eV.", "Our list of phases has no other structure of this formula, so none was compared."], "structure": {"cell": {"a": 3.859, "c": 19.819}, "sites": [["Ca", "3a", 0, 0, 0], ["Zr", "3b", 0, 0, 0.5], ["P", "6c", 0, 0, 0.2415]], "relaxed_in": "r²SCAN", "before_relaxation": {"source": "a calculated one, made by putting other elements into a structure from the Materials Project or the Crystallography Open Database and relaxing it with the learned potential PET-OMat", "space_group": "R-3m", "cell": {"a": 3.862, "c": 19.779}, "sites": [["Ca", "3a", 0, 0, 0], ["Zr", "3b", 0, 0, 0.5], ["P", "6c", 0, 0, 0.2415]]}}, "values": {"formation_energy_eV_per_atom": -1.482, "energy_above_hull_meV_per_atom": 0, "cohesive_energy_eV_per_atom": 5.12, "band_gap_eV": 0.0, "states_at_fermi_level_per_eV_per_atom": 0.11, "unenhanced_sommerfeld_coefficient_mJ_per_K2_per_mol_of_atoms": 0.26, "density_g_per_cm3": 3.77, "volume_Å3_per_atom": 21.3, "magnetic_order": "none", "dimensions_of_bonding": 3, "is_polar": false, "nearest_neighbours_Å": {"Zr–P": 2.68, "Ca–P": 2.88}, "neighbours": {"Ca": "6 P at 2.88 Å [CaP₆ octahedron, angles 84 to 96°]", "Zr": "6 P at 2.68 Å [ZrP₆ octahedron]", "P": "3 Zr at 2.68 Å and 3 Ca at 2.88 Å"}, "shortest_distances_of_other_pairs_Å": {"Ca–Ca": 3.86, "Zr–Zr": 3.86, "Ca–Zr": 3.98}, "lowest_mixture_of_other_formulas": [{"formula": "CaP", "space_group": "P-62m", "share_of_atoms": 0.5, "formation_energy_eV_per_atom": -1.283, "structure_is_from": "the Materials Project"}, {"formula": "ZrP", "space_group": "P6_3/mmc", "share_of_atoms": 0.5, "formation_energy_eV_per_atom": -1.557, "structure_is_from": "the Materials Project"}], "energy_above_that_mixture_meV_per_atom": -62}, "notes_on_the_results": {"notes": ["Through its 6 P, Ca shares edges with 6 Ca and 6 Zr, and corners with 6 Zr. Through its 6 P, Zr shares edges with 6 Ca and 6 Zr, and corners with 6 Ca.", "The formation energy is relative to fcc Ca, ω-Zr (lower in r²SCAN than its usual form) and black P (measured enthalpies usually start from red P or else from white P, which lies higher).", "The relaxed crystal is itself among the listed phases, one from Alexandria.", "No moments survive from a start with parallel spins.", "Its electrons could fill whole bands, but these overlap the next by at least 0.78 eV."]}, "run_times": {"relaxation_and_ground_state": ["The learned potential PET-MAD, first guess at the structure, which DFT may not use (4 atoms): 10 s on 4 vCPUs (Intel Xeon).", "r²SCAN single point, 3 runs (4 atoms): from 4 s (400 k-points, spin-polarised, light settings) to 7 s (108 k-points, spin-polarised) on 4 vCPUs, summing to 17 s.", "r²SCAN relaxation (4 atoms, 500 k-points, 4 steps): 10 s on 4 vCPUs (AMD EPYC).", "r²SCAN relaxation (4 atoms, 2,916 k-points, 4 steps): 6 s on 16 vCPUs (AMD EPYC).", "r²SCAN single point with band energies (4 atoms, 500 k-points, bands at 300 k-points): 10 s on 4 vCPUs (Intel Xeon Platinum 8488C).", "Together these used 4.7 vCPU-minutes."]}}